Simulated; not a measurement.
{"formula": "MgNbNi4", "space_group": "F-43m", "property": "magnetic moments under pressure", "method": {"name": "r²SCAN, from cells of slightly less and more volume with the shape and atoms relaxed, at 0 K", "program": "dft", "known_error": "In our tests of r²SCAN on three strongly magnetic metals, the net moment's fall with pressure was within 12% of the measured one in two of them, but three times too small in YFe₂, and in 29 crystals whose d ln m/d ln V was 1 or more, another meta-GGA found no magnetic order in half, and typically differed by a factor of two in the rest."}, "caution": "The crystal's structure or ground state is in some doubt; see the notes after the results.", "values": {"log_moment_slope_with_log_volume": 2.43, "hydrostatic_bulk_modulus_GPa": 187}, "structure": {"cell": {"a": 6.707}, "sites": [["Mg", "4a", 0, 0, 0], ["Nb", "4c", 0.25, 0.25, 0.25], ["Ni", "16e", 0.6252, 0.6252, 0.6252]], "relaxed_in": "r²SCAN", "starting_structure": "a calculated one from the Alexandria database"}, "ground_state": {"method": "r²SCAN", "program": "dft", "energy_above_hull_meV_per_atom": 51, "magnetic_order": "ferromagnetic", "kind_of_order_is_decided_in_this_method": false}, "notes_on_the_results": {"notes": ["With 2% less and more volume (steps of 0.02 in ln V), and the shape and atoms relaxed, in the same magnetic order, the pressure changes by +3.91 and −3.57 GPa, which is a bulk modulus of 187 GPa.", "The integral of the spin density's size, which is 0.11 μB per atom, changes by −4.64% when squeezed and by +5.10% when stretched, so d ln m/d ln V is 2.43. The net moment changes by −0.014 and +0.015 μB per formula unit.", "The remaining notes are on the crystal's structure and ground state.", "The magnetic order is undecided, since the lowest states are too close to rank with confidence. DFT often gives a metal weak moments that the real one lacks, so this one's may not be real."]}, "run_times": {"this_property": ["r²SCAN relaxation in a fixed cell, 3 runs (6 atoms, 11×11×11 k-mesh, spin-polarised): from 11 s (1 step) to 30 s (3 steps) on 16 vCPUs, summing to 52 s."]}}